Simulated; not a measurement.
{"formula": "Ag2Au", "space_group": "C2/m", "property": "optical response and colour of a metal", "method": {"name": "r²SCAN", "program": "dft", "known_error": "In our tests on 21 metals, its reflectance near 633 nm missed the measured one by 4 percentage points in the median, but by 19 to 28 in copper, TiN and AuAl₂, and in an earlier test by 38 in VN."}, "notes": ["The spectrum is that of independent particles, without local fields or spin–orbit coupling. The free electrons' damping isn't calculated, but taken as 0.1 eV. The transitions between bands are smeared by 0.1 eV, and their lifetimes, which would smooth peaks and dips, are left out.", "A reflectance is a flat surface's at normal incidence, and the colour is that of its mirror reflection in daylight. They and ε are means over polarisations. The film is free-standing and has that mean ε, and the sunlight is AM1.5G. The sphere is far smaller than the wavelength, and a value for a range is a mean over photon energy.", "r²SCAN puts the filled d bands of Ag and Au too high, so any transitions from them begin too low, in a true metal by some tenths of an eV.", "The lowest plasmon is taken as the first energy at which ε₁ rises through zero with an ε₂ under 2, or under 5 if that zero is sharp."], "structure": {"cell": {"a": 10.831, "b": 2.881, "c": 6.95, "beta": 105.74}, "sites": [["Ag", "4i", 0.0274, 0, 0.3063], ["Ag", "4i", 0.363, 0, 0.9742], ["Au", "4i", 0.3041, 0, 0.357]], "relaxed_in": "r²SCAN", "starting_structure": "a calculated one from the Alexandria database"}, "values": {"unscreened_plasma_energy_of_free_electrons_eV": 8.1, "least_unscreened_plasma_energy_over_polarisations_eV": 7.65, "polarisation_of_plasmon_and_onset": "in the direction in which the crystal conducts best", "lowest_plasmon_eV": null, "interband_onset_eV": null, "reflectance_percent": {"450 nm": 52, "550 nm": 87, "633 nm": 90, "650 nm": 90}, "permittivity_at_633_nm": {"ε1": -16, "ε2": 3.8}, "interband_ε2": {"0.5 eV": 54, "0.75 eV": 37, "1 eV": 14, "1.25 eV": 6.4, "1.5 eV": 4.3, "2 eV": 2.8, "3 eV": 4.5, "5 eV": 4.0}, "plasmonic_quality_−ε1/ε2_at_633_nm": 4.2, "colour_CIELAB": {"L*": 94, "a*": -7, "b*": 24, "C*": 26}, "sunlight_absorbed_by_an_opaque_piece_percent": 15, "daylight_through_a_10_nm_film_percent": 55, "width_of_hyperbolic_range_eV": 0.0, "absorption_of_a_small_sphere_in_water_um2_per_um3": {"400 to 700 nm": 39, "700 to 1350 nm": 1.0}, "mean_interband_ε2_from_800_to_2500_nm": 20}, "ground_state": {"method": "r²SCAN", "program": "dft", "energy_above_hull_meV_per_atom": 19, "magnetic_order": "none"}, "notes_on_the_results": {"notes": ["The free electrons' plasma energy is 8.10 eV (8.8 along b, 7.8 at 32° from c and 7.6 at 48° from a). The plasmon is given for light polarised in the direction in which the crystal conducts best. That polarisation's ε₁ first rises through zero at 6.17 eV, but with an ε₂ of 2.8 that is too damped to count as a plasmon. With such a loss a zero counts only if its width is under a fifth of its energy, and this one's width is more than that energy. That polarisation has no plasmon up to 23 eV.", "Up to 8 eV, the mean ε₂ of the transitions between bands has a local peak of 5.6 at 3.6 eV. For light polarised in the direction in which the crystal conducts best, the ε₂ of the transitions between bands is already over 1 at 0.3 eV, the lowest energy that is looked at, so no onset is given.", "At 633 nm, depending on the polarisation, the reflectance runs from 87 to 92%, a contrast of 5 points.", "Between 0.5 and 5 eV, a small sphere of it in water absorbs with its most prominent peak at 2.64 eV, where its cross-section for each volume is 97 μm² per μm³ and ε is −3.2 + 2.1i for the polarisation that absorbs most. The sphere's plasmon needs ε₁ near −3.5 and a small ε₂.", "From 6.11 eV to 6.48 eV, ε₁ is negative for one polarisation and positive for another, and that is the widest of several such stretches. But to count as hyperbolic it has to be larger in size than ε₂ in both, and no such range is 0.05 eV wide. Within that stretch it comes nearest at 6.30 eV, where ε is −0.16 + 2.8i at 30° from a and 0.16 + 2.7i at 46° from c.", "The remaining notes are on the crystal's structure and ground state.", "Another structure of this formula, one from Alexandria in space group Immm, lies 18 meV per atom below the crystal."]}, "run_times": {"this_property": ["r²SCAN single point with independent-particle optics (6 atoms, 648 k-points, 324-point k-mesh for the optics, 91 bands, k·p interpolation between the k-points): 2.1 min on 4 vCPUs (Intel Xeon)."]}}